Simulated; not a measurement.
{"formula": "(H3O)K(HSO4)2", "space_group": "P2_1/c", "property": "effective masses", "method": {"name": "r²SCAN without spin–orbit coupling or phonons, as the bare bands' conductivity masses, averaged over each edge's carriers at 300 K", "program": "The DFT code and BoltzTraP2 26.3.1", "known_error": "We have no test on bands as narrow as its holes', whose masses depend strongly on the functional, and whose real carriers often hop as small polarons, while in our tests the electrons' masses of 12 semiconductors were 8% off HSE06's."}, "notes": ["A carrier's mass is the harmonic mean over directions.", "The distance to the next band is the least at one k-point, among the states within 0.1 eV of the edge.", "A density-of-states mass gives the effective density of states at 300 K, and can lie under the conductivity mass where a band isn't parabolic.", "Values are capped at 50 mₑ. A heavier mass is only rough, and the interpolation's noise can make it far too light.", "The remaining notes are on the crystal's structure and ground state.", "The gap in r²SCAN is typically 20 to 30% too narrow, by our tests."], "structure": {"cell": {"a": 7.213, "b": 13.502, "c": 8.48, "beta": 105.89}, "sites": [["K", "4e", 0.0942, 0.0291, 0.2756], ["H", "4e", 0.1633, 0.7271, 0.9678], ["H", "4e", 0.2998, 0.2234, 0.5498], ["H", "4e", 0.3751, 0.5707, 0.485], ["H", "4e", 0.4426, 0.2073, 0.2017], ["H", "4e", 0.4524, 0.1692, 0.715], ["S", "4e", 0.0155, 0.7027, 0.622], ["S", "4e", 0.4011, 0.5263, 0.2461], ["O", "4e", 0.0537, 0.1187, 0.9839], ["O", "4e", 0.0848, 0.6746, 0.7939], ["O", "4e", 0.1282, 0.2167, 0.405], ["O", "4e", 0.1993, 0.746, 0.5824], ["O", "4e", 0.2488, 0.5057, 0.1003], ["O", "4e", 0.2951, 0.5716, 0.3681], ["O", "4e", 0.4287, 0.2279, 0.6405], ["O", "4e", 0.4564, 0.0986, 0.274], ["O", "4e", 0.5013, 0.5654, 0.6763]], "relaxed_in": "r²SCAN", "starting_structure": "a calculated one from the Materials Project"}, "values": {"electron_mass_mₑ": 0.57, "electron_masses_by_direction_mₑ": {"along b": 0.56, "at 8° from c": 0.58, "at 8° from the normal to the bc plane": 0.59}, "electron_density_of_states_mass_mₑ": 0.57, "effective_density_of_conduction_states_at_300_K_per_cm3": 1.1e+19, "conduction_bottom_at": "Γ", "distance_to_the_next_conduction_band_eV": 0.66, "hole_mass_mₑ": 49, "hole_masses_by_direction_mₑ": {"along b": 26, "along c": "over 50", "normal to the bc plane": "over 50"}, "hole_density_of_states_mass_mₑ": 21, "effective_density_of_valence_states_at_300_K_per_cm3": 2.5e+21, "valence_top_at": "Γ", "distance_to_the_next_valence_band_eV": 0.0}, "ground_state": {"method": "r²SCAN", "program": "dft", "energy_above_hull_meV_per_atom": 0, "magnetic_order": "none"}, "notes_on_the_results": {"notes": ["Holes, whose edge lies at Γ: 25.6 mₑ along b, 51 along c and 450 normal to the bc plane, with a harmonic mean of 49.4. Their density-of-states mass, with all bands and valleys, is 21.3 mₑ. At the edge's own wavevector, the next band lies 0.06 eV lower. Among the states within 0.1 eV of the edge, that vertical distance falls to zero."]}, "run_times": {"this_property": ["r²SCAN single point with band energies, 6 runs (68 atoms, 12 k-points): from 25 s (bands at 32 k-points) to 2.2 min (bands at 320 k-points) on 16 vCPUs (AMD EPYC), summing to 8.7 min.", "BoltzTraP2, band interpolation and Boltzmann transport (68 atoms, 14 bands, 500 irreducible k-points): 16 s on 4 vCPUs (Intel Xeon).", "Together these used 2.3 vCPU-hours."]}}